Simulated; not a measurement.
{"material": "ScH₂ on AlN(10-10)", "family": "contacts to nitride semiconductors", "design": {"semiconductor": "AlN", "face": "(10-10)", "contact": "ScH2"}, "name": "ScH₂ on AlN(10-10)", "semiconductor": "AlN", "semiconductor_face": "(10-10)", "contact": "ScH2", "contact_structure": "relaxed from COD 9009038", "contact_space_group": "Fm-3m", "spin": "none, so any magnetic order is left out", "terminating_element": null, "segregated_element": null, "method": "Periodic cells of alternating semiconductor and contact, each with two interfaces and its own orientation of the contact, which takes the strain. The learned potential PET-MAD chose each cell's endings and arrangement. Our DFT code then relaxed all but the semiconductor's middle in r²SCAN (PAW, 480 eV). A barrier joins r²SCAN's Fermi level to the bulk's HSE06 band edges through the electrostatic potential in that middle, with spin–orbit coupling in the valence edge. It and the interface energy are means of the cell's two interfaces. The interface energy is against the bulk semiconductor and the strained contact, whose strain energy is the learned potential's, at the chemical potentials given, which are in the middle of any range that is left free, and against the pure element for any added atoms. That with no reservoir has each cell at the potentials that favour it least, of those that the two crystals allow. A relaxation has settled once its forces are under 0.12 eV/Å and the next step promises under 0.03 eV, or once they are under 0.35 eV/Å and two steps have gained under 0.03 eV.", "check_against_measurements": {"summary": "This method failed its comparison with measurements on such contacts. Against published electron barriers of 13 contacts on GaN and AlN, it was 1.16 eV off (root mean square), though studies of n-type and p-type layers differ by more than that among themselves. Within one study, the difference between two contacts was 1.00 eV off, which is worse than the 0.42 eV of predicting none. AlGaN₂, BN, most compounds and interface energies are unchecked. That comparison came before the search was made to favour stoichiometric faces, and a rerun of most of its cases was still worse than predicting none. The calculated gaps of GaN and AlN are 3.15 and 5.61 eV, against a measured 3.43 (Liu et al., MRS Proceedings) and 6.02 (Physical Review B 82, 075208, 2010). So these values are this method's, and aren't known to be a real contact's.", "properties": {}}, "notes": ["every interface is clean and at 0 K; the search lets the outer 3 to 4 Å of each crystal mix, which for a reactive metal can take up most or all of the contact, as that may be only 11 Å thick", "the search is short and can miss the lowest arrangement, and the barriers have no image lowering or band bending", "the k-mesh is shifted to leave out the zone's centre, so states at a band's very edge aren't sampled; a negative barrier means that the Fermi level lies in the band, and its size is rough", "VASP supplied the band edges' small steps from the k-mesh to the true extrema, and the spin–orbit shift", "in choosing the cells, any more or less N than a stoichiometric face has was priced at whichever end of the semiconductor's range of chemical potentials favours it least"], "electron_barrier_eV": 2.34, "hole_barrier_eV": 3.27, "hse06_band_gap_eV": 5.61, "interface_energy_J_per_m2": 2.07, "interface_energy_with_no_reservoir_J_per_m2": 2.34, "values_are": "means over the cells", "cells_without_a_result": 0, "barrier_standard_error_eV": 0.19, "barrier_standard_error_is": "from the 0.27 eV by which such a contact's cells usually scatter", "chemical_potentials_against_the_elements_eV": {"Al": -1.63, "N": -1.63, "Sc": -1.14, "H": -0.57}, "cells": [{"contact_face": "(111)", "contact_strains_percent": [6.5, -1.6], "area_angstrom2": 30.9, "formula": "H33Al36N36Sc15", "electron_barrier_eV": 2.48, "hole_barrier_eV": 3.13, "interface_energy_J_per_m2": 1.98, "rough_electron_barriers_at_the_semiconductors_upper_and_lower_faces_from_the_field_in_its_middle_eV": [2.43, 2.53], "k_mesh": [6, 6, 1], "largest_force_eV_per_angstrom": 0.051, "relaxation_settled": true, "thickest_mixed_layer_angstrom": 0.0, "contact_atoms": 48, "contact_atoms_over_3.6_angstrom_from_the_semiconductors": 29, "structure_from_the_learned_potential": {"lattice_angstrom": [[3.106, 4.974, 0.0], [-3.106, 4.974, 0.0], [-1.747, -1.672, 38.59]], "species": ["H", "H", "H", "H", "H", "H", "Sc", "Sc", "Sc", "H", "H", "H", "H", "N", "N", "Al", "Al", "Al", "Al", "N", "N", "N", "N", "Al", "Al", "N", "Al", "N", "Al", "Al", "N", "Al", "N", "Al", "N", "Al", "N", "Al", "N", "Al", "N", "Al", "N", "Al", "N", "Al", "N", "Al", "N", "Al", "N", "Al", "N", "Al", "N", "Al", "N", "Al", "N", "Al", "N", "Al", "N", "Al", "N", "Al", "N", "Al", "N", "Al", "Al", "N", "N", "Al", "Al", "N", "N", "N", "N", "Al", "Al", "Al", "Al", "N", "N", "H", "H", "Sc", "H", "H", "H", "Sc", "Sc", "H", "H", "H", "H", "H", "H", "Sc", "Sc", "Sc", "H", "H", "H", "H", "H", "H", "Sc", "Sc", "Sc", "H", "H", "H", "H", "H", "H", "Sc", "Sc", "Sc"], "cartesian_positions_angstrom": [[2.772, 5.458, -15.992], [-0.322, 3.759, -15.715], [-0.322, 7.154, -15.701], [0.598, 5.466, -14.461], [0.82, 2.061, -14.302], [-2.299, 3.883, -14.3], [2.589, 5.469, -14.075], [-0.243, 3.658, -13.509], [-0.243, 7.255, -13.43], [1.719, 3.912, -13.273], [1.714, 7.024, -13.257], [-0.286, 5.442, -12.609], [-2.612, 5.52, -12.522], [-0.012, 3.176, -11.295], [-0.014, 7.961, -11.294], [0.024, 9.832, -11.091], [-0.013, 4.996, -10.982], [1.577, 7.464, -10.389], [1.509, 2.504, -10.358], [1.598, 5.571, -10.31], [-1.589, 5.58, -10.235], [-1.553, 3.071, -8.568], [1.547, 3.092, -8.558], [1.565, 4.981, -8.474], [-1.562, 4.965, -8.452], [0.003, 5.571, -7.622], [-0.002, 7.47, -7.64], [-0.002, 0.601, -7.603], [-0.002, 2.5, -7.629], [0.002, 4.987, -5.814], [-0.001, 3.09, -5.843], [-0.001, 0.009, -5.807], [-0.0, 8.058, -5.848], [-1.553, 2.501, -4.931], [1.553, 5.576, -4.931], [1.553, 2.501, -4.931], [-1.553, 5.576, -4.931], [1.553, 4.988, -3.138], [1.553, 3.089, -3.138], [-1.553, 4.988, -3.138], [-1.553, 3.089, -3.138], [0.0, 2.501, -2.242], [0.0, 0.602, -2.242], [0.0, 7.475, -2.242], [0.0, 5.576, -2.242], [0.0, 0.014, -0.448], [0.0, 8.062, -0.448], [0.0, 4.988, -0.448], [0.0, 3.089, -0.448], [1.553, 2.501, 0.448], [-1.553, 5.576, 0.448], [-1.553, 2.501, 0.448], [1.553, 5.576, 0.448], [-1.553, 4.988, 2.242], [-1.553, 3.089, 2.242], [1.553, 4.988, 2.242], [1.553, 3.089, 2.242], [0.0, 7.475, 3.138], [0.0, 5.576, 3.138], [0.0, 2.501, 3.138], [0.0, 0.602, 3.138], [0.0, 4.988, 4.931], [0.0, 3.089, 4.931], [0.0, 0.014, 4.931], [0.0, 8.062, 4.931], [-1.552, 2.498, 5.812], [1.553, 5.574, 5.845], [1.552, 2.5, 5.813], [-1.552, 5.576, 5.841], [-1.548, 4.989, 7.629], [1.556, 4.988, 7.637], [-1.554, 3.089, 7.612], [1.55, 3.09, 7.617], [-0.002, 7.458, 8.463], [-0.005, 2.496, 8.472], [0.009, 0.605, 8.549], [0.002, 5.566, 8.562], [-0.004, 8.061, 10.264], [-0.024, 3.098, 10.303], [-3.066, 4.982, 10.348], [-0.009, 4.993, 10.386], [1.528, 7.389, 11.032], [-1.566, 7.419, 11.042], [1.592, 5.549, 11.248], [-1.55, 5.589, 11.3], [1.535, 3.296, 12.525], [1.161, 7.589, 12.675], [1.932, 5.444, 13.367], [-0.005, 5.444, 13.492], [0.014, 2.086, 13.553], [0.013, 8.882, 13.798], [-1.074, 3.813, 13.876], [-1.024, 7.11, 13.921], [0.987, 3.796, 14.58], [-1.919, 5.475, 14.623], [1.029, 7.082, 14.627], [-1.002, 7.134, 15.953], [2.12, 5.447, 15.927], [-1.014, 3.783, 15.926], [1.07, 3.813, 16.66], [1.084, 7.092, 16.668], [-2.07, 5.454, 16.653], [-0.009, 5.451, 17.286], [0.005, 8.758, 17.294], [0.002, 2.144, 17.292], [1.069, 3.792, 18.706], [1.07, 7.105, 18.708], [-2.038, 5.45, 18.698], [0.012, 5.452, 19.371], [0.017, 8.764, 19.376], [0.016, 2.13, 19.374], [-1.039, 7.11, 20.06], [2.066, 5.44, 20.062], [-1.032, 3.788, 20.036], [0.025, 5.44, 21.44], [0.034, 8.76, 21.464], [0.028, 2.137, 21.444], [-1.0, 7.083, 22.117], [2.113, 5.463, 22.117], [-1.079, 3.79, 22.08]]}, "structure_relaxed_in_r2scan": {"lattice_angstrom": [[3.106, 4.974, 0.0], [-3.106, 4.974, 0.0], [-1.819, -1.69, 38.575]], "species": ["H", "H", "H", "H", "H", "H", "Sc", "Sc", "Sc", "H", "H", "H", "H", "N", "N", "Al", "Al", "Al", "Al", "N", "N", "N", "N", "Al", "Al", "N", "Al", "N", "Al", "Al", "N", "Al", "N", "Al", "N", "Al", "N", "Al", "N", "Al", "N", "Al", "N", "Al", "N", "Al", "N", "Al", "N", "Al", "N", "Al", "N", "Al", "N", "Al", "N", "Al", "N", "Al", "N", "Al", "N", "Al", "N", "Al", "N", "Al", "N", "Al", "Al", "N", "N", "Al", "Al", "N", "N", "N", "N", "Al", "Al", "Al", "Al", "N", "N", "H", "H", "Sc", "H", "H", "H", "Sc", "Sc", "H", "H", "H", "H", "H", "H", "Sc", "Sc", "Sc", "H", "H", "H", "H", "H", "H", "Sc", "Sc", "Sc", "H", "H", "H", "H", "H", "H", "Sc", "Sc", "Sc"], "cartesian_positions_angstrom": [[2.825, 5.487, -16.007], [-0.322, 3.81, -15.733], [-0.321, 7.162, -15.714], [0.607, 5.495, -14.474], [0.824, 2.07, -14.296], [-2.298, 3.928, -14.284], [2.563, 5.501, -14.097], [-0.214, 3.689, -13.576], [-0.22, 7.292, -13.479], [1.72, 3.99, -13.193], [1.717, 7.035, -13.207], [-0.303, 5.472, -12.611], [-2.677, 5.579, -12.516], [-0.008, 3.193, -11.274], [-0.009, 7.978, -11.278], [0.018, 9.844, -11.116], [-0.013, 5.009, -11.009], [1.58, 7.478, -10.41], [1.512, 2.516, -10.38], [1.595, 5.583, -10.303], [-1.59, 5.589, -10.234], [-1.553, 3.078, -8.554], [1.549, 3.097, -8.546], [1.564, 4.99, -8.494], [-1.562, 4.975, -8.471], [0.004, 5.575, -7.616], [-0.002, 7.475, -7.649], [-0.002, 0.606, -7.598], [-0.001, 2.506, -7.639], [0.002, 4.988, -5.824], [-0.0, 3.09, -5.833], [-0.002, 0.01, -5.817], [-0.0, 8.058, -5.838], [-1.553, 2.501, -4.931], [1.553, 5.576, -4.931], [1.553, 2.501, -4.931], [-1.553, 5.576, -4.931], [1.553, 4.988, -3.138], [1.553, 3.089, -3.138], [-1.553, 4.988, -3.138], [-1.553, 3.089, -3.138], [0.0, 2.501, -2.242], [0.0, 0.602, -2.242], [0.0, 7.475, -2.242], [0.0, 5.576, -2.242], [0.0, 0.014, -0.448], [0.0, 8.062, -0.448], [0.0, 4.988, -0.448], [0.0, 3.089, -0.448], [1.553, 2.501, 0.448], [-1.553, 5.576, 0.448], [-1.553, 2.501, 0.448], [1.553, 5.576, 0.448], [-1.553, 4.988, 2.242], [-1.553, 3.089, 2.242], [1.553, 4.988, 2.242], [1.553, 3.089, 2.242], [0.0, 7.475, 3.138], [0.0, 5.576, 3.138], [0.0, 2.501, 3.138], [0.0, 0.602, 3.138], [0.0, 4.988, 4.931], [0.0, 3.089, 4.931], [0.0, 0.014, 4.931], [0.0, 8.062, 4.931], [-1.552, 2.498, 5.82], [1.553, 5.574, 5.834], [1.552, 2.5, 5.822], [-1.552, 5.575, 5.834], [-1.547, 4.992, 7.639], [1.558, 4.99, 7.64], [-1.552, 3.091, 7.608], [1.551, 3.089, 7.614], [0.001, 7.463, 8.479], [-0.004, 2.502, 8.495], [0.006, 0.607, 8.538], [0.008, 5.569, 8.548], [0.001, 8.065, 10.258], [-0.022, 3.107, 10.302], [-3.068, 4.988, 10.366], [0.0, 5.004, 10.402], [1.532, 7.403, 11.066], [-1.562, 7.436, 11.07], [1.596, 5.562, 11.25], [-1.546, 5.605, 11.256], [1.579, 3.294, 12.529], [1.162, 7.637, 12.676], [1.894, 5.454, 13.423], [-0.033, 5.445, 13.477], [0.016, 2.082, 13.491], [0.001, 8.892, 13.821], [-1.099, 3.796, 13.981], [-1.075, 7.123, 13.999], [0.982, 3.827, 14.593], [-1.925, 5.477, 14.673], [1.033, 7.056, 14.632], [-0.987, 7.144, 15.996], [2.12, 5.44, 15.932], [-1.016, 3.781, 15.98], [1.076, 3.816, 16.694], [1.107, 7.081, 16.694], [-2.078, 5.469, 16.698], [-0.02, 5.456, 17.282], [-0.004, 8.76, 17.305], [-0.006, 2.151, 17.315], [1.054, 3.798, 18.75], [1.058, 7.11, 18.738], [-2.054, 5.455, 18.741], [-0.031, 5.466, 19.369], [-0.019, 8.763, 19.366], [-0.017, 2.133, 19.376], [-1.084, 7.122, 20.089], [2.023, 5.443, 20.083], [-1.072, 3.798, 20.038], [-0.007, 5.44, 21.425], [-0.017, 8.767, 21.441], [-0.003, 2.156, 21.429], [-1.028, 7.059, 22.162], [2.09, 5.504, 22.155], [-1.145, 3.8, 22.078]]}}, {"contact_face": "(100)", "contact_strains_percent": [4.4, -2.2], "area_angstrom2": 46.3, "formula": "H39Al54N54Sc19", "electron_barrier_eV": 2.2, "hole_barrier_eV": 3.4, "interface_energy_J_per_m2": 2.15, "rough_electron_barriers_at_the_semiconductors_upper_and_lower_faces_from_the_field_in_its_middle_eV": [2.06, 2.34], "k_mesh": [6, 4, 1], "largest_force_eV_per_angstrom": 0.107, "relaxation_settled": true, "thickest_mixed_layer_angstrom": 0.0, "contact_atoms": 58, "contact_atoms_over_3.6_angstrom_from_the_semiconductors": 36, "structure_from_the_learned_potential": {"lattice_angstrom": [[0.0, 4.974, 0.0], [-9.318, 0.0, 0.0], [-1.788, -1.759, 36.233]], "species": ["H", "H", "H", "H", "H", "H", "H", "H", "Sc", "Sc", "Sc", "Sc", "H", "H", "H", "H", "N", "N", "N", "Al", "Al", "Al", "Al", "Al", "Al", "N", "N", "N", "N", "N", "N", "Al", "Al", "Al", "Al", "N", "N", "Al", "Al", "N", "Al", "N", "Al", "N", "Al", "N", "Al", "N", "Al", "N", "Al", "N", "Al", "N", "Al", "N", "Al", "N", "Al", "N", "Al", "N", "Al", "N", "Al", "N", "Al", "N", "Al", "N", "Al", "N", "Al", "N", "Al", "N", "Al", "N", "Al", "N", "Al", "N", "Al", "N", "Al", "N", "Al", "N", "Al", "N", "Al", "N", "Al", "N", "Al", "N", "Al", "N", "Al", "N", "Al", "Al", "N", "N", "Al", "N", "Al", "N", "Al", "Al", "N", "N", "Al", "N", "N", "N", "Al", "Al", "Al", "Al", "Al", "N", "N", "N", "H", "H", "H", "Sc", "Sc", "Sc", "H", "H", "H", "H", "H", "H", "H", "H", "Sc", "Sc", "Sc", "Sc", "H", "H", "H", "H", "H", "H", "H", "H", "Sc", "Sc", "Sc", "Sc", "H", "H", "H", "H", "H", "H", "H", "H", "Sc", "Sc", "Sc", "Sc"], "cartesian_positions_angstrom": [[-5.041, 0.481, -14.645], [-7.382, 0.476, -14.643], [-2.687, 0.475, -14.596], [-0.419, 0.477, -14.591], [-5.052, 2.947, -14.586], [-7.371, 2.946, -14.581], [-0.422, 2.898, -14.56], [-2.682, 2.898, -14.563], [-8.569, 4.158, -13.532], [-3.849, 4.159, -13.537], [-6.208, 1.727, -13.45], [-1.553, 1.784, -13.296], [-5.202, 0.296, -12.599], [-7.23, 0.307, -12.591], [-2.996, 0.615, -12.528], [-0.116, 0.613, -12.527], [-6.214, 2.961, -11.41], [-3.094, 3.112, -11.376], [-0.016, 3.112, -11.378], [-6.214, 4.85, -11.177], [-3.096, 4.947, -10.979], [-0.014, 4.948, -10.978], [-4.659, 2.462, -10.413], [-7.766, 2.462, -10.413], [-1.554, 2.563, -10.354], [-4.683, 0.567, -10.258], [-7.745, 0.566, -10.257], [-1.556, 0.659, -10.238], [-7.766, 3.069, -8.597], [-4.659, 3.069, -8.597], [-1.554, 3.11, -8.56], [-4.675, 4.963, -8.463], [-7.751, 4.963, -8.463], [-1.554, 4.998, -8.427], [-6.213, 2.486, -7.649], [-9.309, 0.603, -7.608], [-3.118, 0.603, -7.608], [-9.307, 2.5, -7.637], [-3.118, 2.5, -7.637], [-6.213, 0.591, -7.6], [-6.212, 0.007, -5.805], [-6.212, 3.083, -5.857], [-3.109, 0.012, -5.804], [-3.107, 3.088, -5.852], [0.003, 0.012, -5.804], [0.001, 3.088, -5.852], [-7.765, 2.501, -4.931], [-7.765, 0.602, -4.931], [-4.659, 2.501, -4.931], [-4.659, 0.602, -4.931], [-1.553, 2.501, -4.931], [-1.553, 0.602, -4.931], [-4.659, 0.014, -3.138], [-4.659, 3.089, -3.138], [-1.553, 0.014, -3.138], [-1.553, 3.089, -3.138], [-7.765, 0.014, -3.138], [-7.765, 3.089, -3.138], [-6.212, 2.501, -2.242], [-6.212, 0.602, -2.242], [-3.106, 2.501, -2.242], [-3.106, 0.602, -2.242], [0.0, 2.501, -2.242], [0.0, 0.602, -2.242], [-3.106, 0.014, -0.448], [-3.106, 3.089, -0.448], [0.0, 0.014, -0.448], [0.0, 3.089, -0.448], [-6.212, 0.014, -0.448], [-6.212, 3.089, -0.448], [-4.659, 2.501, 0.448], [-4.659, 0.602, 0.448], [-1.553, 2.501, 0.448], [-1.553, 0.602, 0.448], [-7.765, 2.501, 0.448], [-7.765, 0.602, 0.448], [-1.553, 0.014, 2.242], [-1.553, 3.089, 2.242], [-7.765, 0.014, 2.242], [-7.765, 3.089, 2.242], [-4.659, 0.014, 2.242], [-4.659, 3.089, 2.242], [-3.106, 2.501, 3.138], [-3.106, 0.602, 3.138], [0.0, 2.501, 3.138], [0.0, 0.602, 3.138], [-6.212, 2.501, 3.138], [-6.212, 0.602, 3.138], [0.0, 0.014, 4.931], [0.0, 3.089, 4.931], [-6.212, 0.014, 4.931], [-6.212, 3.089, 4.931], [-3.106, 0.014, 4.931], [-3.106, 3.089, 4.931], [-1.544, 2.498, 5.799], [-1.547, 0.604, 5.833], [-7.767, 2.5, 5.827], [-7.766, 0.597, 5.872], [-4.664, 2.497, 5.801], [-4.666, 0.602, 5.835], [-1.531, 4.985, 7.601], [-4.68, 4.982, 7.606], [-1.524, 3.092, 7.602], [-4.673, 3.087, 7.61], [-7.769, 4.983, 7.665], [-7.772, 3.08, 7.657], [-3.088, 2.498, 8.409], [-3.105, 0.613, 8.459], [-6.211, 2.48, 8.49], [-0.009, 2.489, 8.524], [-6.206, 0.586, 8.598], [-0.015, 0.591, 8.602], [-3.097, 5.003, 10.2], [-3.064, 3.111, 10.192], [-6.194, 3.068, 10.34], [-0.018, 3.072, 10.388], [-0.064, 4.982, 10.406], [-6.177, 4.978, 10.414], [-4.568, 2.436, 10.98], [-7.765, 2.427, 11.121], [-1.606, 2.47, 11.189], [-4.574, 0.6, 11.28], [-1.66, 0.59, 11.307], [-7.781, 0.566, 11.323], [-4.282, 3.102, 12.517], [-1.886, 3.202, 12.643], [-7.561, 2.973, 12.736], [-3.033, 4.886, 12.986], [-7.986, 4.902, 13.38], [-5.737, 2.473, 13.596], [-4.428, 1.178, 14.386], [-2.201, 1.118, 14.409], [-9.141, 1.134, 14.451], [-6.868, 1.145, 14.489], [-9.182, 3.724, 14.464], [-4.503, 3.691, 14.496], [-6.848, 3.741, 14.575], [-2.328, 3.862, 14.589], [-3.308, 2.433, 15.652], [-1.02, 4.935, 15.671], [-8.05, 2.432, 15.704], [-5.639, 4.932, 15.694], [-9.187, 3.686, 16.864], [-6.843, 1.192, 16.864], [-4.468, 3.681, 16.855], [-2.175, 1.197, 16.844], [-2.17, 3.675, 16.863], [-9.19, 1.195, 16.868], [-6.841, 3.686, 16.87], [-4.474, 1.202, 16.852], [-3.339, 4.927, 18.07], [-1.017, 2.44, 18.068], [-7.997, 4.926, 18.066], [-5.662, 2.439, 18.05], [-9.168, 1.186, 19.243], [-6.827, 3.684, 19.24], [-4.497, 1.196, 19.241], [-2.181, 3.685, 19.246], [-2.182, 1.193, 19.243], [-9.169, 3.688, 19.243], [-6.828, 1.19, 19.24], [-4.498, 3.682, 19.244], [-3.338, 2.435, 20.43], [-1.022, 4.931, 20.424], [-7.997, 2.433, 20.39], [-5.655, 4.93, 20.42]]}, "structure_relaxed_in_r2scan": {"lattice_angstrom": [[0.0, 4.974, 0.0], [-9.318, 0.0, 0.0], [-1.771, -1.824, 36.32]], "species": ["H", "H", "H", "H", "H", "H", "H", "H", "Sc", "Sc", "Sc", "Sc", "H", "H", "H", "H", "N", "N", "N", "Al", "Al", "Al", "Al", "Al", "Al", "N", "N", "N", "N", "N", "N", "Al", "Al", "Al", "Al", "N", "N", "Al", "Al", "N", "Al", "N", "Al", "N", "Al", "N", "Al", "N", "Al", "N", "Al", "N", "Al", "N", "Al", "N", "Al", "N", "Al", "N", "Al", "N", "Al", "N", "Al", "N", "Al", "N", "Al", "N", "Al", "N", "Al", "N", "Al", "N", "Al", "N", "Al", "N", "Al", "N", "Al", "N", "Al", "N", "Al", "N", "Al", "N", "Al", "N", "Al", "N", "Al", "N", "Al", "N", "Al", "N", "Al", "Al", "N", "N", "Al", "N", "Al", "N", "Al", "Al", "N", "N", "Al", "N", "N", "N", "Al", "Al", "Al", "Al", "Al", "N", "N", "N", "H", "H", "H", "Sc", "Sc", "Sc", "H", "H", "H", "H", "H", "H", "H", "H", "Sc", "Sc", "Sc", "Sc", "H", "H", "H", "H", "H", "H", "H", "H", "Sc", "Sc", "Sc", "Sc", "H", "H", "H", "H", "H", "H", "H", "H", "Sc", "Sc", "Sc", "Sc"], "cartesian_positions_angstrom": [[-5.04, 0.468, -14.706], [-7.378, 0.467, -14.702], [-2.696, 0.497, -14.677], [-0.412, 0.495, -14.673], [-5.053, 2.971, -14.618], [-7.367, 2.969, -14.61], [-0.406, 2.917, -14.636], [-2.7, 2.918, -14.642], [-8.612, 4.196, -13.584], [-3.809, 4.195, -13.587], [-6.205, 1.707, -13.516], [-1.558, 1.739, -13.467], [-5.169, 0.314, -12.605], [-7.254, 0.32, -12.608], [-2.935, 0.612, -12.529], [-0.173, 0.613, -12.53], [-6.211, 2.976, -11.394], [-3.104, 3.136, -11.328], [-0.002, 3.137, -11.332], [-6.211, 4.865, -11.221], [-3.087, 4.967, -10.993], [-0.021, 4.967, -10.992], [-4.661, 2.475, -10.43], [-7.762, 2.475, -10.431], [-1.553, 2.572, -10.38], [-4.681, 0.58, -10.254], [-7.743, 0.58, -10.256], [-1.554, 0.67, -10.209], [-7.761, 3.077, -8.577], [-4.662, 3.077, -8.575], [-1.553, 3.112, -8.542], [-4.673, 4.975, -8.484], [-7.75, 4.975, -8.485], [-1.553, 5.005, -8.442], [-6.212, 2.494, -7.656], [-9.307, 0.608, -7.597], [-3.117, 0.608, -7.596], [-9.307, 2.508, -7.648], [-3.116, 2.508, -7.647], [-6.212, 0.596, -7.595], [-6.212, 0.009, -5.819], [-6.212, 3.084, -5.842], [-3.109, 0.013, -5.817], [-3.107, 3.089, -5.837], [0.004, 0.013, -5.818], [0.001, 3.089, -5.837], [-7.765, 2.501, -4.931], [-7.765, 0.602, -4.931], [-4.659, 2.501, -4.931], [-4.659, 0.602, -4.931], [-1.553, 2.501, -4.931], [-1.553, 0.602, -4.931], [-4.659, 0.014, -3.138], [-4.659, 3.089, -3.138], [-1.553, 0.014, -3.138], [-1.553, 3.089, -3.138], [-7.765, 0.014, -3.138], [-7.765, 3.089, -3.138], [-6.212, 2.501, -2.242], [-6.212, 0.602, -2.242], [-3.106, 2.501, -2.242], [-3.106, 0.602, -2.242], [0.0, 2.501, -2.242], [0.0, 0.602, -2.242], [-3.106, 0.014, -0.448], [-3.106, 3.089, -0.448], [0.0, 0.014, -0.448], [0.0, 3.089, -0.448], [-6.212, 0.014, -0.448], [-6.212, 3.089, -0.448], [-4.659, 2.501, 0.448], [-4.659, 0.602, 0.448], [-1.553, 2.501, 0.448], [-1.553, 0.602, 0.448], [-7.765, 2.501, 0.448], [-7.765, 0.602, 0.448], [-1.553, 0.014, 2.242], [-1.553, 3.089, 2.242], [-7.765, 0.014, 2.242], [-7.765, 3.089, 2.242], [-4.659, 0.014, 2.242], [-4.659, 3.089, 2.242], [-3.106, 2.501, 3.138], [-3.106, 0.602, 3.138], [0.0, 2.501, 3.138], [0.0, 0.602, 3.138], [-6.212, 2.501, 3.138], [-6.212, 0.602, 3.138], [0.0, 0.014, 4.931], [0.0, 3.089, 4.931], [-6.212, 0.014, 4.931], [-6.212, 3.089, 4.931], [-3.106, 0.014, 4.931], [-3.106, 3.089, 4.931], [-1.545, 2.5, 5.818], [-1.547, 0.604, 5.826], [-7.769, 2.501, 5.838], [-7.767, 0.598, 5.854], [-4.662, 2.499, 5.813], [-4.664, 0.603, 5.823], [-1.535, 4.993, 7.621], [-4.678, 4.99, 7.618], [-1.525, 3.095, 7.603], [-4.67, 3.091, 7.597], [-7.772, 4.988, 7.67], [-7.779, 3.084, 7.638], [-3.091, 2.508, 8.438], [-3.107, 0.619, 8.46], [-6.215, 2.49, 8.49], [-0.009, 2.499, 8.551], [-6.212, 0.592, 8.571], [-0.01, 0.595, 8.59], [-3.098, 5.026, 10.245], [-3.071, 3.128, 10.194], [-6.206, 3.084, 10.278], [-0.009, 3.082, 10.382], [-0.066, 4.997, 10.438], [-6.188, 4.988, 10.428], [-4.591, 2.465, 10.981], [-7.746, 2.432, 11.124], [-1.609, 2.473, 11.207], [-4.596, 0.636, 11.24], [-1.652, 0.609, 11.281], [-7.778, 0.576, 11.327], [-4.41, 3.182, 12.468], [-1.872, 3.182, 12.662], [-7.473, 2.976, 12.692], [-3.116, 4.809, 13.131], [-7.973, 4.847, 13.428], [-5.69, 2.366, 13.651], [-4.377, 1.073, 14.404], [-2.17, 1.041, 14.45], [-9.125, 1.08, 14.496], [-6.891, 1.09, 14.535], [-9.15, 3.665, 14.503], [-4.45, 3.625, 14.513], [-6.849, 3.649, 14.594], [-2.258, 3.758, 14.614], [-3.281, 2.366, 15.679], [-0.992, 4.872, 15.703], [-8.043, 2.369, 15.754], [-5.639, 4.856, 15.713], [-9.176, 3.613, 16.909], [-6.826, 1.118, 16.902], [-4.448, 3.631, 16.894], [-2.152, 1.138, 16.882], [-2.149, 3.609, 16.901], [-9.178, 1.14, 16.912], [-6.825, 3.634, 16.909], [-4.448, 1.112, 16.878], [-3.317, 4.862, 18.102], [-1.001, 2.379, 18.116], [-7.984, 4.864, 18.082], [-5.643, 2.375, 18.046], [-9.144, 1.132, 19.271], [-6.805, 3.624, 19.239], [-4.491, 1.132, 19.253], [-2.168, 3.621, 19.284], [-2.168, 1.134, 19.279], [-9.143, 3.622, 19.263], [-6.806, 1.128, 19.247], [-4.493, 3.622, 19.259], [-3.33, 2.372, 20.466], [-0.996, 4.871, 20.449], [-7.974, 2.373, 20.414], [-5.652, 4.873, 20.456]]}}], "notes_on_the_results": {"notes": ["the search could add or remove atoms at the chemical potentials given, as if from a reservoir, and the interface energy includes what that gained; had the two crystals been their only source, with pure elements left over, the same cells would give 2.34 J/m², or less if those elements reacted in turn"]}, "run_times": ["structure search with the learned potential PET-MAD, 2 runs (120 to 166 atoms): 692 to 969 s each on 16 vCPUs (AMD EPYC).", "r²SCAN relaxation in our DFT code, 2 runs (120 to 166 atoms): 203 to 241 s each on 16 vCPUs (Intel Xeon).", "r²SCAN single point in our DFT code (120 atoms): 397 s on 16 vCPUs (Intel Xeon).", "r²SCAN single point in our DFT code (166 atoms): 242 s on 16 vCPUs (Intel Xeon)."]}